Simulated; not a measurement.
{"series": "Core levels of the products of the adsorption of W(CO)6 on bare silicides and aluminides", "what_changes": "the compound", "about": "These values are gathered from the members' own records, and the series may have further members that aren't given here. A pair of members is compared in the methods that have both. The methods disagree on it if two put it in opposite orders, each by more than any stated margin, and it's otherwise too close to tell if one is within that margin. Signs are counted likewise. A percentage is null where the mean size is within the margin. Agreement between methods doesn't show that they're right.", "quantities": [{"quantity": "W 4f7/2 binding energy from the Fermi level, in eV", "methods_and_checks": ["Plane-wave PAW DFT in VASP 6.6.1, as the difference of total energies with and without a core hole, corrected on a surface for the hole's periodic images. Each functional takes the same structure, which r²SCAN+rVV10 in our DFT code relaxed, mostly from a learned potential's proposal. Each element's binding energies are tied to one measured line, so the functionals' agreement on their size shows little, and it's their changes between members that test them. The runs have a frozen core, and on our test molecules r²SCAN's 2p shifts of Al, Si, P and S were on average 6 to 7% larger than all-electron PySCF's, by up to 0.6 eV, and some metals' were off by as large a share or more. A small shift whose initial- and final-state parts nearly cancel can be off by a larger one. A member with unlike atoms of an element gives the sort that its note names. Unless the quantity names an element, that atom can be of another element from one member to the next, as the one that binds comes first. Outside metals each face has its own zero, its vacuum level, so a change of binding energy between faces includes that of their potentials, and spectra wouldn't show it as it stands. Members can differ in their site and coverage, and their own records have the known errors."], "members": [{"member": "bare C54-TiSi₂(001)", "note": "4f7/2 of W in C6O5W, bonded to 6 C; its sort is unchecked against measurements", "r²SCAN": 31.74, "RPBE": 31.69, "PBEsol": 31.65}, {"member": "bare CoSi₂(111), ending in a Si–Co–Si trilayer", "note": "4f7/2 of W in C5O5W, bonded to 5 C, and to 2 Si and Co of the surface; its sort is unchecked against measurements", "r²SCAN": 31.38, "RPBE": 31.41, "PBEsol": 31.38}, {"member": "bare NiAl(110)", "note": "4f7/2 of W in C5O5W, bonded to 5 C, and to Al and Ni of the surface; its sort is unchecked against measurements", "r²SCAN": 31.34, "RPBE": 31.36, "PBEsol": 31.33}, {"member": "bare RuAl(110)", "note": "4f7/2 of W in C4O4W, bonded to 4 C, and to 2 Ru and Al of the surface; its sort is unchecked against measurements", "r²SCAN": 30.86, "RPBE": 30.89, "PBEsol": 30.87}], "agreement": {"margin": 0.1, "all methods": {"on_each_member's_sign": {"agree": 4, "disagree": 0}, "on_each_pair's_order": {"agree": 5, "disagree": 0, "too_close_to_tell": 1}}, "RPBE against r²SCAN": {"on_each_member's_sign": {"agree": 4, "disagree": 0}, "on_each_pair's_order": {"agree": 5, "disagree": 0, "too_close_to_tell": 1}, "mean_difference": 0.0075, "mean_absolute_difference_as_percent_of_the_mean_size": 0.1, "mean_absolute_difference_in_changes_between_members_as_percent_of_their_mean_size": 9.3}, "PBEsol against r²SCAN": {"on_each_member's_sign": {"agree": 4, "disagree": 0}, "on_each_pair's_order": {"agree": 5, "disagree": 0, "too_close_to_tell": 1}, "mean_difference": -0.0225, "mean_absolute_difference_as_percent_of_the_mean_size": 0.1, "mean_absolute_difference_in_changes_between_members_as_percent_of_their_mean_size": 11.6}}}, {"quantity": "O 1s binding energy from the Fermi level, in eV", "methods_and_checks": ["Plane-wave PAW DFT in VASP 6.6.1, as the difference of total energies with and without a core hole, corrected on a surface for the hole's periodic images. Each functional takes the same structure, which r²SCAN+rVV10 in our DFT code relaxed, mostly from a learned potential's proposal. Each element's binding energies are tied to one measured line, so the functionals' agreement on their size shows little, and it's their changes between members that test them. The runs have a frozen core, and on our test molecules r²SCAN's 2p shifts of Al, Si, P and S were on average 6 to 7% larger than all-electron PySCF's, by up to 0.6 eV, and some metals' were off by as large a share or more. A small shift whose initial- and final-state parts nearly cancel can be off by a larger one. A member with unlike atoms of an element gives the sort that its note names. Unless the quantity names an element, that atom can be of another element from one member to the next, as the one that binds comes first. Outside metals each face has its own zero, its vacuum level, so a change of binding energy between faces includes that of their potentials, and spectra wouldn't show it as it stands. Members can differ in their site and coverage, and their own records have the known errors."], "members": [{"member": "bare C54-TiSi₂(001)", "note": "1s of O, bonded to 2 Si and Ti of the surface; its sort is unchecked against measurements", "r²SCAN": 531.31, "RPBE": 531.22, "PBEsol": 531.41}, {"member": "bare CoSi₂(111), ending in a Si–Co–Si trilayer", "note": "1s of O in CO, bonded to C; its sort is unchecked against measurements", "r²SCAN": 531.94, "RPBE": 531.9, "PBEsol": 532.02}, {"member": "bare NiAl(110)", "note": "1s of O in C5O5W, bonded to C, and to Al of the surface; its sort is unchecked against measurements", "r²SCAN": 531.78, "RPBE": 531.75, "PBEsol": 531.89}, {"member": "bare RuAl(110)", "note": "1s of O in C4O4W, bonded to C, and to Ru of the surface; the mean of 1 at 530.99 and 1 at 531.66 in r²SCAN; its sort is unchecked against measurements", "r²SCAN": 531.32, "RPBE": 531.32, "PBEsol": 531.48}], "agreement": {"margin": 0.1, "all methods": {"on_each_member's_sign": {"agree": 4, "disagree": 0}, "on_each_pair's_order": {"agree": 5, "disagree": 0, "too_close_to_tell": 1}}, "RPBE against r²SCAN": {"on_each_member's_sign": {"agree": 4, "disagree": 0}, "on_each_pair's_order": {"agree": 5, "disagree": 0, "too_close_to_tell": 1}, "mean_difference": -0.04, "mean_absolute_difference_as_percent_of_the_mean_size": 0.0, "mean_absolute_difference_in_changes_between_members_as_percent_of_their_mean_size": 11.9}, "PBEsol against r²SCAN": {"on_each_member's_sign": {"agree": 4, "disagree": 0}, "on_each_pair's_order": {"agree": 5, "disagree": 0, "too_close_to_tell": 1}, "mean_difference": 0.112, "mean_absolute_difference_as_percent_of_the_mean_size": 0.0, "mean_absolute_difference_in_changes_between_members_as_percent_of_their_mean_size": 10.6}}}, {"quantity": "C 1s binding energy from the Fermi level, in eV", "methods_and_checks": ["Plane-wave PAW DFT in VASP 6.6.1, as the difference of total energies with and without a core hole, corrected on a surface for the hole's periodic images. Each functional takes the same structure, which r²SCAN+rVV10 in our DFT code relaxed, mostly from a learned potential's proposal. Each element's binding energies are tied to one measured line, so the functionals' agreement on their size shows little, and it's their changes between members that test them. The runs have a frozen core, and on our test molecules r²SCAN's 2p shifts of Al, Si, P and S were on average 6 to 7% larger than all-electron PySCF's, by up to 0.6 eV, and some metals' were off by as large a share or more. A small shift whose initial- and final-state parts nearly cancel can be off by a larger one. A member with unlike atoms of an element gives the sort that its note names. Unless the quantity names an element, that atom can be of another element from one member to the next, as the one that binds comes first. Outside metals each face has its own zero, its vacuum level, so a change of binding energy between faces includes that of their potentials, and spectra wouldn't show it as it stands. Members can differ in their site and coverage, and their own records have the known errors."], "members": [{"member": "bare C54-TiSi₂(001)", "note": "1s of C in C6O5W, bonded to W, and to 2 Si and 2 Ti of the surface; its sort is unchecked against measurements", "r²SCAN": 282.72, "RPBE": 282.84, "PBEsol": 283.08}, {"member": "bare CoSi₂(111), ending in a Si–Co–Si trilayer", "note": "1s of C in CO, bonded to O, and to Co of the surface; its sort is unchecked against measurements", "r²SCAN": 285.99, "RPBE": 285.83, "PBEsol": 286.04}, {"member": "bare NiAl(110)", "note": "1s of C in CO, bonded to O, and to Ni of the surface; its sort is unchecked against measurements", "r²SCAN": 286.13, "RPBE": 285.95, "PBEsol": 286.17}, {"member": "bare RuAl(110)", "note": "1s of C in CO, bonded to O, and to 2 Ru of the surface; its sort is unchecked against measurements", "r²SCAN": 285.72, "RPBE": 285.63, "PBEsol": 285.83}], "agreement": {"margin": 0.1, "all methods": {"on_each_member's_sign": {"agree": 4, "disagree": 0}, "on_each_pair's_order": {"agree": 6, "disagree": 0}}, "RPBE against r²SCAN": {"on_each_member's_sign": {"agree": 4, "disagree": 0}, "on_each_pair's_order": {"agree": 6, "disagree": 0}, "mean_difference": -0.0775, "mean_absolute_difference_as_percent_of_the_mean_size": 0.0, "mean_absolute_difference_in_changes_between_members_as_percent_of_their_mean_size": 9.2}, "PBEsol against r²SCAN": {"on_each_member's_sign": {"agree": 4, "disagree": 0}, "on_each_pair's_order": {"agree": 6, "disagree": 0}, "mean_difference": 0.14, "mean_absolute_difference_as_percent_of_the_mean_size": 0.0, "mean_absolute_difference_in_changes_between_members_as_percent_of_their_mean_size": 9.7}}}, {"quantity": "shift from the substrate's own line, of a surface atom that the species has changed, in eV", "methods_and_checks": ["Plane-wave PAW DFT in VASP 6.6.1, as the difference of total energies with and without a core hole, corrected on a surface for the hole's periodic images. Each functional takes the same structure, which r²SCAN+rVV10 in our DFT code relaxed, mostly from a learned potential's proposal. Each element's binding energies are tied to one measured line, so the functionals' agreement on their size shows little, and it's their changes between members that test them. The runs have a frozen core, and on our test molecules r²SCAN's 2p shifts of Al, Si, P and S were on average 6 to 7% larger than all-electron PySCF's, by up to 0.6 eV, and some metals' were off by as large a share or more. A small shift whose initial- and final-state parts nearly cancel can be off by a larger one. A member with unlike atoms of an element gives the sort that its note names. Unless the quantity names an element, that atom can be of another element from one member to the next, as the one that binds comes first. Outside metals each face has its own zero, its vacuum level, so a change of binding energy between faces includes that of their potentials, and spectra wouldn't show it as it stands. Members can differ in their site and coverage, and their own records have the known errors."], "members": [{"member": "bare C54-TiSi₂(001)", "note": "2p3/2 of surface Ti bonded to 7 Si, and to O of the species; its sort is unchecked against measurements", "r²SCAN": 0.47, "RPBE": 0.45, "PBEsol": 0.45}, {"member": "bare CoSi₂(111), ending in a Si–Co–Si trilayer", "note": "2p3/2 of surface Co bonded to 7 Si, and to C of the species; its sort is unchecked against measurements", "r²SCAN": 0.54, "RPBE": 0.5, "PBEsol": 0.5}, {"member": "bare NiAl(110)", "note": "2p3/2 of surface Ni bonded to 6 Al and 4 Ni, and to C of the species; the mean of 1 at 0.34 and 1 at 0.86 in r²SCAN; its sort is unchecked against measurements", "r²SCAN": 0.6, "RPBE": 0.56, "PBEsol": 0.54}, {"member": "bare RuAl(110)", "note": "3d5/2 of surface Ru bonded to 6 Al and 4 Ru, and to C of the species; the mean of 1 at -0.07 and 1 at 0.59 in r²SCAN; its sort is unchecked against measurements", "r²SCAN": 0.26, "RPBE": 0.24, "PBEsol": 0.23}], "agreement": {"margin": 0.1, "all methods": {"on_each_member's_sign": {"agree": 4, "disagree": 0}, "on_each_pair's_order": {"agree": 3, "disagree": 0, "too_close_to_tell": 3}}, "RPBE against r²SCAN": {"on_each_member's_sign": {"agree": 4, "disagree": 0}, "on_each_pair's_order": {"agree": 4, "disagree": 0, "too_close_to_tell": 2}, "mean_difference": -0.03, "mean_absolute_difference_as_percent_of_the_mean_size": 6.4, "mean_absolute_difference_in_changes_between_members_as_percent_of_their_mean_size": 7.3}, "PBEsol against r²SCAN": {"on_each_member's_sign": {"agree": 4, "disagree": 0}, "on_each_pair's_order": {"agree": 3, "disagree": 0, "too_close_to_tell": 3}, "mean_difference": -0.0375, "mean_absolute_difference_as_percent_of_the_mean_size": 8.0, "mean_absolute_difference_in_changes_between_members_as_percent_of_their_mean_size": 11.9}}}]}